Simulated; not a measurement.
{"film": "amorphous ZnSnO₃", "guest": "Co", "charge": "+2", "method": "Plane-wave PAW DFT in our DFT code, at Γ, in fixed periodic cells with one added atom of the guest. Many starts were proposed by a learned potential, and r²SCAN found every structure here, with a cutoff of 330 eV, coarse grids and a held total spin. Energies are single points at those structures, with a free spin and the program's search for lower electronic states, in r²SCAN, r²SCAN+rVV10 and PBEsol at 570 eV, and in HSE06 and DD-PBE0 at 510 eV. (The cutoffs are smooth, and the program's warnings quote their upper ends, 10% higher.) Another method may prefer another site, spin or path than r²SCAN's. DD-PBE0 is PBE0 with 1/ε∞ of exact exchange, here 0.24. A full shell with a wide gap was tested for a magnetic state only in r²SCAN. There is no spin–orbit coupling, and no thermal or zero-point term. A cell's highest filled and lowest empty Kohn–Sham levels are given where they lie at the guest, shifted for its images, which can put them outside the gap.", "cells": "The film is modelled by 6 periodic cells, with no surface, which were chosen from 8 for a low energy and a wide gap. First the learned potential PET-MAD-S 1.6 quenched them from the melt at a median rate of about 60 K/ps, with springs to keep hot anions from pairing. r²SCAN, in an earlier build of our DFT code, then aged each by keeping whichever of over 100 local disturbances lowered it, and r²SCAN+rVV10 relaxed it to zero stress. This record uses 2 of them.", "check_against_measurements": "This film and charge haven't been checked. In the method's main check, which it missed, singly charged ions' barriers in SiO₂ and As₂Se₃ were about a quarter too low. Six looser comparisons were from 56% too low to 31% too high, and four disputed or doubtful measurements were missed by factors of 2 to 9.", "known_errors": "Cells' barriers scatter by a median 21% of their mean. A missed chain leaves a barrier too high, and a missed site too low. Searched twice as hard from another seed, 11 barriers under 2.8 eV moved by a mean of 7% (37% at worst). Higher ones are usually too high: 11 moved by a mean of 12% (39% at worst), mostly downwards. The RPA, at r²SCAN's structures, differed from 113 full shells' barriers by a mean of 4%, and VASP's r²SCAN from 14 barriers by 1%. In cells four times as large, 9 barriers at charge +1 moved by a mean of 1.4%, and 3 other saddles weren't found again. Real films have rarer and deeper traps, and other defects, than a few small cells do.", "film_alone": {"atoms_in_a_cell": {"O": 63, "Sn": 21, "Zn": 21}, "density_g_per_cm3": 6.42, "r²SCAN_permittivity_at_Γ_as_a_median_of_three_cells": {"static": 15.03, "optical": 4.12}, "gap_at_Γ_eV": {"r²SCAN": 1.27, "r²SCAN+rVV10": 1.23, "PBEsol": 0.72, "HSE06": 2.41, "DD-PBE0": 3.04}}, "definitions": "A cell's barrier is the highest top on the lowest chain of hops found that takes the guest from its lowest site to a site at least 10 Å away, and counts from the lowest site. The search, in r²SCAN, pulled the guest from the low sites in many directions, ran elastic bands between some of them, converged the saddles that mattered, and relaxed to both sides of each. The other methods were run only at the first site and r²SCAN's one or two highest tops, so they can miss their own highest. It's that atom's own barrier, with no field and no other defect. The charge is the whole cell's, and the barrier has no correction for its images. The film's strain energy is that of its atoms as they stand, with the guest taken away, over the untouched film. Its lasting change compares the last site with the first, each emptied and relaxed. Two of the film's atoms count as bonded up to 0.33 Å over their covalent radii's sum, unless both are Si, Ge, B or P and they share two or more N, O or C neighbours. A bond is listed as broken or made only if their distance also changes by over 0.5 Å, and a metal's contacts with metals, Si or Ge aren't listed.", "methods_spread_percent_of_r²SCAN's": 21, "methods_agree_on_the_cells'_order": false, "rates": {"about": "log₁₀ of the rate a second of such a move, from each method's mean barrier, with an assumed prefactor of 10¹³ a second, no field, and the film and the charge unchanged. An error of 0.2 eV is 1.5 powers of ten at 400 °C.", "100 °C": {"r²SCAN": -13.9, "r²SCAN+rVV10": -14.3, "PBEsol": -16.8, "HSE06": -11.2, "DD-PBE0": -11.2, "r²SCAN's_slowest_and_fastest_cells": [-13.9, -13.8]}, "400 °C": {"r²SCAN": -1.9, "r²SCAN+rVV10": -2.1, "PBEsol": -3.5, "HSE06": -0.4, "DD-PBE0": -0.4, "r²SCAN's_slowest_and_fastest_cells": [-1.9, -1.9]}}, "by_cell": {"cell 1": {"search": "210 pulls and 12 bands met 90 sites and 16 converged saddles, in 7,178 force calls, of which the last 3,889 gained little or nothing.", "barrier_eV": {"PBEsol": 1.73, "HSE06": 2.21, "DD-PBE0": 2.2}, "r²SCAN": {"lowest_site": {"film's_bonds_changed": "none", "guest's_Bader_charge_e": 1.34, "cell's_moment_μB": 3.0, "guest's_Hirshfeld_moment_μB": 2.62, "highest_filled_level": {"over_the_film's_valence_edge_eV": 0.13, "share_on_the_guest": 0.83}, "film's_strain_energy_eV": 1.99}, "highest_top": {"distance_from_the_lowest_site_Å": 10.2, "film's_bonds_changed_since_then": {"broken": {"Zn–O": 1, "Sn–O": 1}, "made": {"Sn–O": 1}}, "guest's_Bader_charge_e": 1.24, "cell's_moment_μB": 3.0, "guest's_Hirshfeld_moment_μB": 2.53, "highest_filled_level": {"over_the_film's_valence_edge_eV": 0.16, "share_on_the_guest": 0.79}, "film's_strain_energy_eV": 3.76}, "hops": [{"top_eV": 1.74, "neighbours_at_the_top_Å": "O 1.81, O 1.82, O 2.01, O 2.43, Zn 2.51", "next_site_eV": 1.13, "neighbours_there_Å": "O 1.96, O 2.06, O 2.11, O 2.13, O 2.16, Zn 2.48", "guest_moves_Å": 3.5, "film's_largest_move_Å": 1.9, "lesser_sites_passed": 2}, {"top_eV": 1.56, "neighbours_at_the_top_Å": "O 1.88, O 1.96, O 2.01, O 2.05, Zn 2.47", "next_site_eV": 0.76, "guest_moves_Å": 2.1, "film's_largest_move_Å": 2.0}, {"top_eV": 1.41, "top_is": "the highest point of a pull or a band, as no saddle converged", "next_site_eV": 0.51, "guest_moves_Å": 1.8, "film's_largest_move_Å": 2.0}, {"top_eV": 1.61, "next_site_eV": 0.94, "neighbours_there_Å": "O 1.92, O 1.92, O 1.94, O 2.07, O 2.26", "guest_moves_Å": 3.4, "film's_largest_move_Å": 1.1, "lesser_sites_passed": 1}, {"top_eV": 1.96, "next_site_eV": 0.42, "guest_moves_Å": 2.6, "film's_largest_move_Å": 2.5, "lesser_sites_passed": 1}, {"next_site_eV": 1.32, "guest_moves_Å": 2.4, "film's_largest_move_Å": 2.4, "lesser_sites_passed": 1}], "film's_bonds_changed_at_the_end": {"made": {"Zn–O": 1}}, "lasting_change_in_the_film_eV": 0.0}}}, "doubts": ["Some of these results are doubtful; see the notes after them."], "notes_on_the_results": {"doubts": ["At the highest top in cell 1, the program questions the state or energy in PBEsol (changed_orbitals).", "At the lowest site in cell 2, in r²SCAN, r²SCAN+rVV10, PBEsol, HSE06 and DD-PBE0, an electron lies in the film, away from the guest.", "At the lowest site in cell 2, the program questions the state or energy in HSE06 and DD-PBE0 (gap_may_close).", "At the highest top in cell 2, the program questions the state or energy in PBEsol (changed_orbitals)."]}, "run_times": ["further relaxations at one charge, in r²SCAN at the searches' cutoff, in our DFT code, 2 runs (106 atoms): 226 to 243 s each on one H100.", "a stretch of the search for hops, in r²SCAN at the searches' cutoff, in our DFT code, 3 runs (106 atoms): 1,093 to 2,706 s each on one H100.", "bands that could complete a lower chain, in r²SCAN at the searches' cutoff, in our DFT code (106 atoms): 66 s on one H100.", "single points in r²SCAN, with the search for lower states, in our DFT code, 7 runs (105 to 106 atoms): 203 to 1,768 s each on 8 vCPUs (AMD EPYC 9755, Intel Xeon 6975P-C).", "single points in r²SCAN, then r²SCAN+rVV10, then PBEsol, with the search for lower states, in our DFT code, 6 runs (106 atoms): 389 to 809 s each on 8 vCPUs (AMD EPYC 9755, Intel Xeon 6975P-C).", "single points in HSE06, then DD-PBE0, with the search for lower states, in our DFT code, 6 runs (106 atoms): 37 to 69 s each on one H100.", "relaxations of the film with the guest taken out, in r²SCAN at the searches' cutoff, in our DFT code, 2 runs (105 atoms): 258 to 620 s each on 4 vCPUs (AMD EPYC 9755).", "searches for saddles and their ends with a learned potential, and not DFT, 2 runs (106 atoms): 330 to 455 s each on one shared H100.", "saddles from proposed paths, in r²SCAN at the searches' cutoff, in our DFT code (106 atoms): 525 s on one H100."]}